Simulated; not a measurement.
{"formula": "NiF2", "space_group": "P4_2/mnm", "property": "refractive index and optical absorption", "method": {"name": "r²SCAN+U by independent particles, moved to HSE06's gap, without excitons, local fields, phonons or spin–orbit coupling", "program": "dft", "known_error": "We have no test on magnets, and in our tests on 54 other crystals with direct gaps over 1.2 eV, it missed the refractive index measured below the gap by 3% on average."}, "notes": ["In a magnet one shift for all transitions is crude, and those within an ion's own shell, which colour many such crystals, are missing.", "The onsets share the error of HSE06's gap. In our tests on 44 magnetic insulators of 3d metals, HSE06 missed the measured gap, mostly an edge of absorption, by 0.7 eV on average, and was usually too wide.", "The remaining notes are on the crystal's structure and ground state.", "In our tests on five chlorides and bromides, the gap in r²SCAN with a U was up to 1.5 eV too narrow. We have tested no fluoride, whose gap may be several eV too narrow.", "r²SCAN+U can choose the wrong magnetic order, or give one to a crystal that really has none."], "values": {"refractive_index_at_long_wavelengths": 1.55, "electronic_permittivity": 2.41, "refractive_index_at_589_nm": 1.57, "refractive_index_at_589_nm_by_polarisation": {"across c": 1.56, "along c": 1.58}, "birefringence_at_long_wavelengths": 0.027, "birefringence_at_589_nm": 0.027, "abbe_number": 66, "onset_of_direct_absorption_at_1_per_μm_eV": 6.42, "onset_above_band_gap_eV": 0.45, "onset_of_direct_absorption_at_10_per_μm_eV": 6.65, "direct_absorption_at_589_nm_per_μm": 0, "efficiency_of_an_ideal_solar_cell_0.5_μm_thick_by_direct_absorption_percent": 0.0}, "measured": ["Measured: refractive index 1.56.", "Measured: refractive index 1.526 (tetragonal, at 589 nm, in the basal plane).", "Measured: refractive index 1.56 (single crystal, at 589 nm, along c).", "Measured: refractive index 1.562 (at 589 nm, along c).", "Measured: refractive index 1.561 (at 589 nm, along c)."], "structure": {"cell": {"a": 4.66, "c": 3.084}, "sites": [["Ni", "2a", 0, 0, 0], ["F", "4f", 0.3035, 0.3035, 0]], "relaxed_in": "r²SCAN+U (U = 2.4 eV on Ni)", "starting_structure": "a measured one from the Crystallography Open Database"}, "ground_state": {"method": "r²SCAN+U", "program": "dft", "energy_above_hull_meV_per_atom": 0, "magnetic_order": "antiferromagnetic"}, "notes_on_the_results": {"notes": ["Every transition is moved up by 1.21 eV, which makes the least direct gap 5.98 eV, as in HSE06. That is also its band gap.", "The transition across r²SCAN+U's least direct gap, at M, is forbidden or nearly so: its Kane energy 2|p|²/m is under 0.01 eV. The first transition at that point whose mean Kane energy is 1 eV or more lies 2.62 eV higher.", "Direct absorption that is under 1 per μm, but can still matter in a thick piece, begins at the least direct gap of 5.98 eV.", "The polarisations' onsets lie close together: their spread, from where one reaches 1 per μm to where all do, is 0.02 eV.", "Up to 13 eV, the mean ε₂, smoothed, has peaks of 1.2 at 7.5 eV, 2.4 at 9.8 eV and 1.2 at 11.2 eV."]}, "run_times": {"this_property": ["HSE06 single point with band energies (6 atoms, 64 k-points, bands at 3 k-points, spin-polarised): 16 s on 16 vCPUs (AMD EPYC).", "r²SCAN+U single point with independent-particle optics, 2 runs (6 atoms, 512 k-points, spin-polarised): 17 s (1 k-point for the optics, 22 empty bands) and 1.7 min (27 empty bands) on 4 vCPUs (AMD EPYC).", "Together these used 12 vCPU-minutes."]}}